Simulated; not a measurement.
{"formula": "Sc2SnTe4", "space_group": "C2/m", "property": "electronic permittivity and Born charges", "method": {"name": "HSE06 perturbation theory, with the ions held, on the structure from r²SCAN+rVV10", "program": "dft", "known_error": "In our tests of HSE06 on 19 crystals without moments, the electronic permittivity was typically 2% from the measured one, and at worst 35% too low."}, "notes": ["The structure's stability wasn't tested in HSE06."], "caution": "Some of these results are doubtful; see the notes after them.", "structure": {"cell": {"a": 16.125, "b": 4.199, "c": 7.226, "beta": 114.55}, "sites": [["Sc", "4i", 0.259, 0, 0.278], ["Sn", "2a", 0, 0, 0], ["Te", "4i", 0.129, 0, 0.4681], ["Te", "4i", 0.3565, 0, 0.0145]], "relaxed_in": "r²SCAN+rVV10", "starting_structure": "a calculated one from the Alexandria database"}, "values": {"electronic_permittivity": null, "refractive_index": null, "principal_refractive_indices": null, "birefringence": null, "reflectance_below_the_gap": null, "electronic_polarisability_Å3_per_formula_unit": null, "electronic_permittivity_tensor": null, "born_charges_e": null}, "ground_state": {"method": "r²SCAN+rVV10", "program": "dft", "energy_above_hull_meV_per_atom": 44, "magnetic_order": "none"}, "notes_on_the_results": {"notes": ["Those differ slightly, which adds to the error of any difference between the runs, and can by itself fail a check.", "The numbers that follow are only as calculated, and are too unsure to count as results. The response to a field didn't converge with the k-points of our usual mesh, and no finer one was run.", "Electronic permittivity ε∞, with the ions held: 11.42 along b, and from 10.19 to 11.93 in the plane of a and c, with a mean of 11.18. Well below the gap and above the vibrations, the mean gives a refractive index of 3.344, and the birefringence is 0.262.", "Born charges in e, as means over directions: Sc +3.72 (principal values +2.82, +4.06 and +4.29), Sn +4.86 (principal values +2.83, +4.45 and +7.31), Te1 −2.60 (principal values −3.87, −2.46 and −1.48), Te2 −3.55 (principal values −4.34, −4.06 and −2.25).", "Where the gap without exact exchange is narrow or closed, as it is here, HSE06's electronic permittivity can be far off.", "Spin–orbit coupling closes the gap in r²SCAN+rVV10, so these values, which leave it out, may be far off.", "The remaining notes are on the crystal's structure and ground state.", "In r²SCAN+rVV10, a gap as narrow as this crystal's is often half the real one, or less."]}, "run_times": {"this_property": ["HSE06 single point (7 atoms, 48 k-points): 17 s on 16 vCPUs (AMD EPYC).", "HSE06 DFPT permittivity and Born charges with their ground state (7 atoms, 48 k-points): 16 min on 32 vCPUs (AMD EPYC).", "r²SCAN DFPT permittivity and Born charges with their ground state (7 atoms, 48 k-points): 59 s on 16 vCPUs (AMD EPYC).", "r²SCAN DFPT permittivity and Born charges with their ground state (7 atoms, 200 k-points, 945-point k-mesh for the density and further k-points of its own for the field's response): 7 s on one H100 GPU.", "Together these used 9.1 vCPU-hours and 7 s of an H100."]}}